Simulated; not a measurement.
{"formula": "Hg2TeBr3", "space_group": "P2_1/c", "property": "relaxed structure and formation energy", "method": {"name": "r²SCAN+rVV10", "program": "dft", "known_error": "On layered crystals in our tests, it missed measured formation enthalpies by 0.08 eV per atom and volumes by 1.9% on average. Its competing phases and elements may have used any of our builds. Put on one zero, their energies agreed within 0.13 meV per atom in nine of ten, but about one magnetic run in fifty ended in another state."}, "notes": ["A learned potential took the relaxation's first steps, and DFT finished it. No distortion of lower symmetry was looked for, except any that an order of spins or orbitals brings, so the crystal may be unstable against one.", "The values with spin–orbit coupling rest on a further run, with no atom moved. All the others leave it out.", "The hull is built from a list of measured and predicted phases of these elements, in the same method. Most of those were relaxed by a learned potential and then loosely by DFT, which in a few left the potential's cell as it was.", "A label such as Hg1 counts that element's sites, in the structure's order.", "Our list of phases has no other structure of this formula, so none was compared.", "The gap of a halide in r²SCAN+rVV10 is typically 25 to 35% too narrow, by our tests."], "caution": "Some of these results are doubtful; see the notes after them.", "structure": {"cell": {"a": 7.517, "b": 10.004, "c": 11.576, "beta": 122.09}, "sites": [["Hg", "4e", -0.0381, 0.1884, 0.0274], ["Hg", "4e", 0.4683, 0.065, 0.6542], ["Te", "4e", 0.0891, 0.0632, 0.6273], ["Br", "4e", 0.2356, 0.7438, 0.7632], ["Br", "4e", 0.2656, 0.021, 0.0142], ["Br", "4e", 0.3488, 0.1539, 0.3675]], "relaxed_in": "r²SCAN+rVV10", "before_relaxation": {"source": "a calculated one from the Materials Project", "space_group": "P2_1/c", "cell": {"a": 7.67, "b": 10.17, "c": 11.931, "beta": 122.91}, "sites": [["Hg", "4e", 0.0035, 0.1905, 0.0035], ["Hg", "4e", 0.476, 0.0491, 0.6582], ["Te", "4e", 0.0955, 0.0696, 0.6216], ["Br", "4e", 0.2434, 0.7393, 0.7723], ["Br", "4e", 0.2611, 0.0016, 0.0139], ["Br", "4e", 0.3346, 0.1551, 0.363]]}}, "values": {"formation_energy_eV_per_atom": -0.471, "energy_above_hull_meV_per_atom": 0, "cohesive_energy_eV_per_atom": 1.88, "band_gap_eV": 2.11, "gap_is_direct": false, "least_direct_gap_eV": 2.13, "density_g_per_cm3": 6.92, "volume_Å3_per_atom": 30.73, "magnetic_order": "none", "formation_energy_with_spin_orbit_eV_per_atom": -0.469, "band_gap_with_spin_orbit_eV": 2.06, "least_direct_gap_with_spin_orbit_eV": 2.08, "dimensions_of_bonding": 2, "is_polar": false, "nearest_neighbours_Å": {"Hg–Br": 2.58, "Hg–Te": 2.69}, "neighbours": {"Hg1": "3 Br (1 at 2.58, 1 at 2.90 and 1 at 2.92 Å) and 1 Te at 2.69 Å [HgBr₃Te, with angles of 89 to 151°; 2 more Br at 3.45 to 3.52 Å]", "Hg2": "4 Br (2 at 2.61 to 2.67 and 2 at 3.07 to 3.37 Å) and 1 Te at 2.70 Å", "Te": "2 Hg at 2.69 and 2.70 Å and 1 Te at 2.81 Å", "Br1": "2 Hg at 2.61 and 2.92 Å (96° apart)", "Br2": "3 Hg (1 at 2.58, 1 at 2.90 and 1 at 3.37 Å, the nearest two 91° apart)", "Br3": "2 Hg at 2.67 and 3.07 Å (90° apart)"}, "shortest_distances_of_other_pairs_Å": {"Hg–Hg": 3.92}, "lowest_mixture_of_other_formulas": [{"formula": "Hg3TeBr4", "space_group": "Pbca", "share_of_atoms": 0.889, "formation_energy_eV_per_atom": -0.497, "structure_is_from": "the Materials Project"}, {"formula": "Te2Br", "space_group": "Pnma", "share_of_atoms": 0.071, "formation_energy_eV_per_atom": -0.183, "structure_is_from": "the Materials Project"}, {"formula": "TeBr4", "space_group": "C2/c", "share_of_atoms": 0.04, "formation_energy_eV_per_atom": -0.4, "structure_is_from": "the Materials Project"}], "energy_above_that_mixture_meV_per_atom": -1}, "measured": ["Measured: band gap 2.03 eV (optical absorption edge)."], "notes_on_the_results": {"notes": ["The crystal's relaxation moved far from the starting structure.", "Through its 1 Te and 3 Br, Hg1 shares edges with 2 Hg, and corners with 2 Hg (Hg–Te/Br–Hg 95 to 99°). Through its 1 Te and 4 Br, Hg2 shares edges with 2 Hg, and corners with 2 Hg (Hg–Te/Br–Hg 95 to 99°).", "The strongest bonds, judged by their lengths, form layers, and the shortest contact between those is Hg–Br at 3.07 Å.", "The formation energy is relative to solid Hg, trigonal Te and solid Br₂.", "No moments survive from a start with parallel spins.", "The band gap is indirect, from the zone-boundary point k = (0.5, 0, 0) to a point near k = (0.02, 0.19, −0.3). The least direct gap lies at a point near k = (0, 0.18, 0.29). Here k is in the reciprocal axes of the conventional cell."]}, "run_times": {"relaxation_and_ground_state": ["r²SCAN+rVV10 single point (24 atoms, 12 k-points, spin-polarised): 14 s on 16 vCPUs (AMD EPYC).", "r²SCAN+rVV10 single point (24 atoms, 12 k-points): 21 s on 4 vCPUs (AMD EPYC).", "r²SCAN+rVV10 relaxation, 2 runs (24 atoms): 23 s (60 k-points, 2 steps) and 28 s (12 k-points, 12 steps) on 16 vCPUs (AMD EPYC).", "r²SCAN+rVV10 single point with band energies, 4 runs (24 atoms, 12 k-points): from 12 s (bands at 22 k-points) to 29 s (bands at 48 k-points) on 16 vCPUs (AMD EPYC), summing to 65 s.", "r²SCAN+rVV10+SOC single point with band energies (24 atoms, 12 k-points, bands at 15 k-points): 35 s on 16 vCPUs (AMD EPYC).", "Together these used 45 vCPU-minutes."]}}